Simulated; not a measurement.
{"formula": "Mg2HgS3", "space_group": "Fdd2", "property": "point defect", "of": {"defect": "Li on Hg's site"}, "method": {"name": "HSE06 supercell at one k-point, with the atoms held where r²SCAN left them after a search in PBEsol, and corrected for its size", "program": "VASP 6.6.1, with our DFT code for the band gap and the permittivities, and pydefect 0.10.1 for the correction", "known_error": "Only two deep acceptors' levels were checked, which were 0.06 and 0.13 eV deeper than measured; it binds localised holes less deeply than our study in r²SCAN, by up to 2 eV in the widest gaps."}, "notes": ["Charges from +1 to −1 were calculated, in a supercell of 72 atoms whose images lie 11.5 Å apart. There, at one mean-value k-point, away from Γ, VASP relaxed ten defect structures with PBEsol, and then, with r²SCAN, the best at each charge that the defect held. A relaxation stops, often at its first step in the second functional, once it is predicted to gain under 4 meV more in the first or 8 meV in the second, and that gain is counted. One that runs out of steps may have up to 50 meV left. The size correction (after Kumagai and Oba) uses a static permittivity of 9.1 to 9.9 by axis.", "VASP then ran HSE06 on three of the defect's structures and on the perfect cell, with the atoms held. Those are the states that were stable in r²SCAN or might become so, and the hybrid hasn't tested any other charge. The valence-band top is the perfect cell's highest level, moved by r²SCAN's step from its k-point to the true top, and the gap of 2.7 eV is HSE06's by our DFT code. These values leave out spin–orbit coupling, which hardly changes the ground state's gap.", "This Li has no valence electron left to give once the defect's charge is −1, so at +1 the further holes are on the host's atoms. Only the nearest neighbours are listed, so longer bonds may be left out.", "The remaining notes are on the crystal's structure and ground state.", "The gap in r²SCAN is typically 20 to 30% too narrow, by our tests."], "caution": "Some of these results are doubtful; see the notes after them.", "structure": {"cell": {"a": 8.116, "b": 24.353, "c": 11.504}, "sites": [["Mg", "8a", 0, 0, 0], ["Mg", "8a", 0, 0, 0.4986], ["Mg", "16b", 0.0015, 0.1657, 0.4978], ["Hg", "16b", 0.0004, 0.3312, 0.4989], ["S", "16b", 0, 0.2455, 0.3684], ["S", "16b", 0.0102, 0.0811, 0.875], ["S", "16b", 0.0092, 0.4173, 0.8775]], "relaxed_in": "r²SCAN", "starting_structure": "a calculated one from the Alexandria database"}, "values": {"host_band_gap_eV": 2.75, "stable_charges": [1, -1], "transition_levels": [{"charges": "+1/-1", "above_valence_band_eV": 0.75, "below_conduction_band_eV": 1.99}]}, "ground_state": {"method": "r²SCAN", "program": "our DFT code", "energy_above_hull_meV_per_atom": 34, "magnetic_order": "none"}, "notes_on_the_results": {"notes": ["As the Fermi level rises through the gap, the defect's charge goes from +1 to −1. (+1/−1) lies 0.75 eV above the valence-band top and 1.99 eV below the conduction-band bottom. It takes more than one electron at once (negative U), and there the charge 0 lies 0.60 eV higher.", "Counting from the valence-band top, the study from r²SCAN's energies, in the same gap, has (+1/0) at 0.61 eV; (0/−1) at 0.66 eV. That study's energy at a charge of 0 isn't plain r²SCAN's, whose self-interaction tends to spread a carrier. The trapped hole's energy is taken from its orbital, as calculated in the same structure without that carrier.", "At a charge of −1, it has 4 S at 2.47 Å, where Hg had 4 S at 2.57 Å. At a charge of +1, it has 4 S at 2.35 to 2.47 Å, where Hg had 4 S at 2.57 Å, and lies 0.4 Å off the site, and 2 S atoms have moved 0.9 to 1.1 Å off their sites, and two S have formed a bond of 2.11 Å.", "With self-interaction taken out, the study in r²SCAN traps a hole 0.66 eV from the valence-band top, at a charge of 0. Methods can differ by half an eV or more on such a carrier, even on one structure.", "HSE06 often makes so wide a gap too narrow, by a few tenths of an eV or, in the widest, by over 2 eV, so levels may lie further from one edge or both than is given, and one just inside the true gap may be missed."]}, "run_times": {"this_property": ["Our DFT code, r²SCAN single point (24 atoms, 25 k-points): 18 s on 4 vCPUs (AMD EPYC).", "Our DFT code, HSE06 single point (24 atoms, 25 k-points): 1.7 min on 32 vCPUs (AMD EPYC).", "Our DFT code, r²SCAN single point with band energies (24 atoms, 32 k-points, bands at 4 k-points): 32 s on 4 vCPUs (AMD EPYC).", "Our DFT code, r²SCAN DFPT Γ-point phonons, permittivity and Born charges with their ground state (24 atoms, 32 k-points, further k-points of its own for the field's response): 3.4 min on 16 vCPUs (AMD EPYC).", "pydefect, finite-size charge corrections, 18 runs: 2 to 6 s each on 4 vCPUs (AMD EPYC), summing to 55 s.", "Its runs, timed or not, include those on the perfect crystal, and the semilocal search for the defect's structures."]}}